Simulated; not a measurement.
{"formula": "Li6ZnF8", "space_group": "Fm-3m", "property": "spin–orbit splittings at the band edges", "method": {"name": "r²SCAN with spin–orbit coupling", "program": "dft", "known_error": "In our tests on 11 semiconductors with no atom heavier than tellurium, r²SCAN's split-off energies were typically 5% under the measured ones (in Carrier and Wei, arXiv:cond-mat/0403409), while its gaps are usually too narrow, and its spin splittings have had only one test against measurement (Sakano et al., arXiv:1205.3005)."}, "notes": ["The bands, and so the gap, were made self-consistent with spin–orbit coupling, with no atom moved.", "The crystal has an inversion, which with time reversal keeps every level twofold, so no band's spins are split.", "The remaining notes are on the crystal's structure and ground state.", "The gap of a halide in r²SCAN is typically 25 to 35% too narrow, by our tests."], "structure": {"cell": {"a": 8.158}, "sites": [["Li", "24d", 0, 0.25, 0.25], ["Zn", "4a", 0, 0, 0], ["F", "8c", 0.25, 0.25, 0.25], ["F", "24e", 0.2436, 0, 0]], "relaxed_in": "r²SCAN", "starting_structure": "a calculated one from the Alexandria database"}, "values": {"r²SCAN_gap_without_the_coupling_eV": 6.95, "r²SCAN_gap_with_the_coupling_eV": 6.94, "valence_top_at": "Γ", "conduction_bottom_at": "Γ", "valence_spin_splitting_meV": 0, "valence_spin_splitting_coefficient_α_eV_Å": 0, "conduction_spin_splitting_meV": 0, "conduction_spin_splitting_coefficient_α_eV_Å": 0}, "ground_state": {"method": "r²SCAN", "program": "dft", "energy_above_hull_meV_per_atom": 40, "magnetic_order": "none"}, "notes_on_the_results": {"notes": ["Without the coupling, neither edge is a threefold level that lies clear of the other bands, so no split-off energy is given."]}, "run_times": {"this_property": ["r²SCAN+SOC single point with band energies (15 atoms, 4×4×4 k-mesh, with a search for the band edges over many further k-points): 9 s on 16 vCPUs (Intel Xeon)."]}}